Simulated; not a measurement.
{"series": "Capture at the (0/-1) level of defects on a site of Si in hafnon, HfSiO₄", "what_changes": "the atom that is put in", "about": "These values are gathered from the members' own records, and the series may have further members that aren't given here. A pair of members is compared in the methods that have both. The methods disagree on it if two put it in opposite orders, each by more than any stated margin, and it's otherwise too close to tell if one is within that margin. Signs are counted likewise. A percentage is null where the mean size is within the margin. Agreement between methods doesn't show that they're right.", "quantities": [{"quantity": "the level above the valence band, in eV", "methods_and_checks": ["DFT, in supercells of 120 to 224 sites, with the screened hybrid HSE06, r²SCAN with 1/ε∞ of exact exchange (DD-r²SCAN), the middle-range hybrid HISS and plain r²SCAN. Each has its own band edges and its own curves, along the line between the two charges' minima. A small v is a vacancy. HSE06's levels passed their lab check, missing 55 measured ones, mostly in Si, Ge and GaN, by 0.13 eV on average (10% of the gap), while HISS's and r²SCAN's failed it. HSE06's differences within a host missed by 0.14 eV, nearly their own mean size, its only three in oxides were about 0.4 eV too shallow, and no gate oxide or silicon nitride was checked."], "members": [{"member": "v_Si", "note": "Its own record has further notes. The search for starts, in HSE06 or r²SCAN, met a state well under its own lowest v_Si(0), at this charge or another, in which the host had rearranged further or another defect had formed. That state wasn't taken as a start.", "HSE06": 2.3, "DD-r²SCAN": 3.02, "HISS": 2.84}, {"member": "B_Si", "note": "Its own record has further notes.", "HSE06": 1.17, "r²SCAN": 0.53}, {"member": "Al_Si", "note": "Its own record has further notes. The search for starts, in HSE06 or r²SCAN, met a state well under its own lowest Al_Si(0), at this charge or another, in which the host had rearranged further or another defect had formed. That state wasn't taken as a start.", "HSE06": 0.65, "DD-r²SCAN": 1.45, "HISS": 1.26, "r²SCAN": 0.15}, {"member": "P_Si", "note": "0 is never the stable charge. Its own record has further notes. In P_Si(-1), P has left its site.", "HSE06": 4.78, "DD-r²SCAN": 5.68, "HISS": 5.55, "r²SCAN": 4.03}], "agreement": {"margin": 0.03, "all methods": {"on_each_member's_sign": {"agree": 4, "disagree": 0}, "on_each_pair's_order": {"agree": 5, "disagree": 0}}, "DD-r²SCAN against HSE06": {"on_each_member's_sign": {"agree": 3, "disagree": 0}, "on_each_pair's_order": {"agree": 3, "disagree": 0}, "mean_difference": 0.807, "mean_absolute_difference_as_percent_of_the_mean_size": 31.3, "mean_absolute_difference_in_changes_between_members_as_percent_of_their_mean_size": 4.4}, "HISS against HSE06": {"on_each_member's_sign": {"agree": 3, "disagree": 0}, "on_each_pair's_order": {"agree": 3, "disagree": 0}, "mean_difference": 0.64, "mean_absolute_difference_as_percent_of_the_mean_size": 24.8, "mean_absolute_difference_in_changes_between_members_as_percent_of_their_mean_size": 5.6}, "r²SCAN against HSE06": {"on_each_member's_sign": {"agree": 3, "disagree": 0}, "on_each_pair's_order": {"agree": 3, "disagree": 0}, "mean_difference": -0.63, "mean_absolute_difference_as_percent_of_the_mean_size": 28.6, "mean_absolute_difference_in_changes_between_members_as_percent_of_their_mean_size": 6.1}}}, {"quantity": "the mean of the two charges' relaxation energies, in eV", "methods_and_checks": ["DFT, in supercells of 120 to 224 sites, with the screened hybrid HSE06, r²SCAN with 1/ε∞ of exact exchange (DD-r²SCAN), the middle-range hybrid HISS and plain r²SCAN. Each has its own band edges and its own curves, along the line between the two charges' minima. A small v is a vacancy. These missed their lab check: 20 in HSE06, mostly in GaN, were too large by 0.17 eV on average (53% of their mean), as an offset and not a factor, though changes within a host were good to 28%."], "members": [{"member": "v_Si", "note": "Its own record has further notes.", "HSE06": 1.45, "DD-r²SCAN": 1.58, "HISS": 1.65}, {"member": "B_Si", "note": "Its own record has further notes. r²SCAN's rests on an extended curve.", "HSE06": 1.23, "r²SCAN": 0.68}, {"member": "Al_Si", "note": "Its own record has further notes. HSE06's and r²SCAN's rest on an extended curve.", "HSE06": 1.2, "DD-r²SCAN": 1.34, "HISS": 1.45, "r²SCAN": 0.41}, {"member": "P_Si", "note": "0 is never the stable charge. Its own record has further notes. In P_Si(-1), P has left its site.", "HSE06": 2.67, "DD-r²SCAN": 2.84, "HISS": 2.94, "r²SCAN": 2.48}], "agreement": {"margin": 0.03, "all methods": {"on_each_member's_sign": {"agree": 4, "disagree": 0}, "on_each_pair's_order": {"agree": 4, "disagree": 0, "too_close_to_tell": 1}}, "DD-r²SCAN against HSE06": {"on_each_member's_sign": {"agree": 3, "disagree": 0}, "on_each_pair's_order": {"agree": 3, "disagree": 0}, "mean_difference": 0.147, "mean_absolute_difference_as_percent_of_the_mean_size": 8.3, "mean_absolute_difference_in_changes_between_members_as_percent_of_their_mean_size": 2.7}, "HISS against HSE06": {"on_each_member's_sign": {"agree": 3, "disagree": 0}, "on_each_pair's_order": {"agree": 3, "disagree": 0}, "mean_difference": 0.24, "mean_absolute_difference_as_percent_of_the_mean_size": 13.5, "mean_absolute_difference_in_changes_between_members_as_percent_of_their_mean_size": 4.8}, "r²SCAN against HSE06": {"on_each_member's_sign": {"agree": 3, "disagree": 0}, "on_each_pair's_order": {"agree": 2, "disagree": 0, "too_close_to_tell": 1}, "mean_difference": -0.51, "mean_absolute_difference_as_percent_of_the_mean_size": 30.0, "mean_absolute_difference_in_changes_between_members_as_percent_of_their_mean_size": 40.8}}}, {"quantity": "the classical barrier to capturing an electron, in eV, where the level is in the gap and the curves give one under 2.5", "methods_and_checks": ["DFT, in supercells of 120 to 224 sites, with the screened hybrid HSE06, r²SCAN with 1/ε∞ of exact exchange (DD-r²SCAN), the middle-range hybrid HISS and plain r²SCAN. Each has its own band edges and its own curves, along the line between the two charges' minima. A small v is a vacancy. These missed their lab check: half of 16 in HSE06 were 0.12 to 2.3 eV where the measured activation energy is under 0.09, so a high one doesn't show that the real capture is slow."], "members": [{"member": "v_Si", "note": "Its own record has further notes. DD-r²SCAN's and HISS's rest on an extended curve."}, {"member": "B_Si", "note": "Its own record has further notes. HSE06's is over 2.5."}, {"member": "Al_Si", "note": "Its own record has further notes. HSE06's is over 2.5."}, {"member": "P_Si", "note": "0 is never the stable charge. Its own record has further notes. In P_Si(-1), P has left its site.", "HSE06": 0.01, "HISS": 0.0, "r²SCAN": 0.01}]}, {"quantity": "the classical barrier to capturing a hole, in eV, where the level is in the gap and the curves give one under 2.5", "methods_and_checks": ["DFT, in supercells of 120 to 224 sites, with the screened hybrid HSE06, r²SCAN with 1/ε∞ of exact exchange (DD-r²SCAN), the middle-range hybrid HISS and plain r²SCAN. Each has its own band edges and its own curves, along the line between the two charges' minima. A small v is a vacancy. These missed their lab check: half of 16 in HSE06 were 0.12 to 2.3 eV where the measured activation energy is under 0.09, so a high one doesn't show that the real capture is slow."], "members": [{"member": "v_Si", "note": "Its own record has further notes. HSE06's, DD-r²SCAN's and HISS's rest on an extended curve."}, {"member": "B_Si", "note": "Its own record has further notes. r²SCAN's rests on an extended curve. In HSE06 the carrier moves to other atoms on the way to the valence band, and the curves follow it.", "HSE06": 0.02, "r²SCAN": 0.0}, {"member": "Al_Si", "note": "Its own record has further notes. HSE06's, DD-r²SCAN's, HISS's and r²SCAN's rest on an extended curve.", "HSE06": 0.04, "DD-r²SCAN": 0.0, "HISS": 0.01, "r²SCAN": 0.04}, {"member": "P_Si", "note": "0 is never the stable charge. Its own record has further notes. In P_Si(-1), P has left its site."}]}]}